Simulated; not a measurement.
{"formula": "Y2Pd3Zn", "space_group": "P6_3/mmc", "property": "orbital make-up of the electronic states", "method": {"name": "r²SCAN, with Löwdin's projections of the states", "program": "our DFT code", "known_error": "In our tests on 61 crystals, our DFT code and VASP agreed within 0.05 eV on a centre and 1 point on a share nine times in ten, but another choice of orbitals often changes a share by 10 to 60% of itself, and typically moves a centre by 0.1 eV, or by 0.3 for an early metal's d and 0.7 for a metal's p."}, "notes": ["Our DFT code projects the states on free atoms' orbitals, made orthogonal by Löwdin's method, and our own script averages over energy, so counts and shares are approximate.", "A shell's centre is the mean energy of the middle 80% of its filled states, over all its element's atoms, and its marks are the means around their 10% and 90% points. Its count includes its share of the bonds, so a formally empty shell has one too.", "In our tests against measurement (in arXiv:1505.05245 and arXiv:2007.11150), r²SCAN put the d states of Zn and Cd 1.6 to 3.2 eV too high.", "Energies are from the Fermi level, and states are counted down to −12 eV, or −17 for Y 4d and Zn 3d. A shell may have gaps between its marks, so its centre is a mean and needn't be a level. Weight in a distant band can pull a mark far out, and the centre too.", "Densities of states are of both spins, and are converged to about 5%, except beside narrow peaks and in dips. Those at the Fermi level are averaged over about 0.1 eV, so beside a steep edge they take in its tail.", "The rest of the states lies in shells that aren't named, such as most elements' outer s, or in no orbital, as between the atoms. Most metals' empty p shells aren't projected on, so their neighbours' counts and shares take in part of that weight.", "The d shell of Y is wide enough to take in part of the neighbours' states, so its weight in the filled states and at the Fermi level can be too high."], "structure": {"cell": {"a": 5.574, "c": 8.275}, "sites": [["Y", "4f", "1/3", "2/3", 0.0557], ["Pd", "6h", 0.8324, 0.6648, 0.25], ["Zn", "2a", 0, 0, 0]], "relaxed_in": "r²SCAN", "starting_structure": "a calculated one from the Alexandria database"}, "values": {"filled_shells": {"Y 4d": {"electrons_per_atom": 2.1, "centre_eV": -2.5, "lower_mark_eV": -5.1, "upper_mark_eV": -0.3}, "Pd 4d": {"electrons_per_atom": 9.3, "centre_eV": -3.45, "lower_mark_eV": -4.8, "upper_mark_eV": -2.1}, "Zn 3d": {"electrons_per_atom": 10.0, "centre_eV": -7.42, "lower_mark_eV": -7.5, "upper_mark_eV": -7.0}}, "states_at_the_fermi_level_per_eV_per_atom": 0.55, "mean_states_per_eV_per_atom_in_ranges_from_the_fermi_level": {"−1.5 to 0 eV": 0.44, "−0.3 to 0 eV": 0.47, "0 to 0.3 eV": 0.55, "0 to 1.5 eV": 0.88}, "shares_at_the_fermi_level_percent": {"Y 4d": 48, "Pd 4d": 19, "the rest": 33}, "states_at_the_fermi_level_per_eV_per_atom_of_its_element": {"Y 4d": 0.79, "Pd 4d": 0.2, "Zn 3d": 0.01}}, "ground_state": {"method": "r²SCAN", "program": "our DFT code", "energy_above_hull_meV_per_atom": 54, "magnetic_order": "none"}, "notes_on_the_results": {"notes": ["Within 1.5 eV of the Fermi level the density of states, per eV and atom and averaged over about 0.1 eV, is highest (1.38) at +1.30 eV. Within 1.5 eV of the Fermi level it is lowest (0.31) at −0.60 eV."]}, "run_times": {"this_property": ["Our DFT code, r²SCAN single point with density of states (12 atoms, 320 k-points, 1,568-point k-mesh for the density of states): 17 s on 16 vCPUs (AMD EPYC)."]}}